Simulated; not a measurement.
{"formula": "C3H6Cl4N3O2P3", "space_group": "Cmc2_1", "property": "refractive index and optical absorption", "method": {"name": "r²SCAN+rVV10 by independent particles, moved to HSE06's gap, without excitons, local fields, phonons or spin–orbit coupling", "program": "dft", "known_error": "In our tests on three crystals of molecules or rare-gas atoms the refractive index was 6 to 9% too high, partly because their relaxed cells are denser than the measured ones."}, "notes": ["The onsets rest on HSE06's gap, which is too narrow in such crystals, and leave out excitons, which lower a real edge and so take back much of that error, or reverse it. In our two tests, that gap lay 0.3 and 0.4 eV above the measured edge of absorption.", "Coordinates of k are in the reciprocal axes of the conventional cell.", "The remaining notes are on the crystal's structure and ground state.", "In a crystal of molecules, the gap in r²SCAN+rVV10 was typically 35 to 45% narrower than by G₀W₀ in our tests."], "structure": {"cell": {"a": 10.183, "b": 13.25, "c": 8.846}, "sites": [["C", "4a", 0, 0.0943, 0], ["C", "8b", 0.1216, 0.0352, 0.0413], ["H", "4a", 0, 0.1115, 0.8793], ["H", "4a", 0, 0.1651, 0.063], ["H", "8b", 0.1257, 0.0187, 0.1624], ["H", "8b", 0.2121, 0.0726, 0.0078], ["P", "4a", 0, 0.1326, 0.4737], ["P", "4a", 0, 0.3031, 0.6578], ["P", "4a", 0, 0.3243, 0.3476], ["O", "8b", 0.1227, 0.0608, 0.4587], ["N", "4a", 0, 0.1854, 0.6361], ["N", "4a", 0, 0.2059, 0.332], ["N", "4a", 0, 0.3731, 0.5113], ["Cl", "8b", 0.1516, 0.3437, 0.79], ["Cl", "8b", 0.1519, 0.3799, 0.2281]], "relaxed_in": "r²SCAN+rVV10", "starting_structure": "a measured one from the Crystallography Open Database"}, "values": {"refractive_index_at_long_wavelengths": 1.67, "electronic_permittivity": 2.8, "refractive_index_at_589_nm": 1.69, "refractive_index_at_589_nm_by_polarisation": {"along a": 1.69, "along b": 1.68, "along c": 1.7}, "birefringence_at_long_wavelengths": 0.02, "birefringence_at_589_nm": 0.022, "abbe_number": 53, "onset_of_direct_absorption_at_1_per_μm_eV": 6.08, "onset_above_band_gap_eV": 0.31, "onset_of_direct_absorption_at_10_per_μm_eV": 7.48, "direct_absorption_at_589_nm_per_μm": 0, "efficiency_of_an_ideal_solar_cell_0.5_μm_thick_by_direct_absorption_percent": 0.0}, "ground_state": {"method": "r²SCAN+rVV10", "program": "dft", "energy_above_hull_meV_per_atom": 179, "magnetic_order": "none"}, "notes_on_the_results": {"notes": ["Every transition is moved up by 1.07 eV, which makes the least direct gap 5.78 eV, as in HSE06. That is also its band gap, to within 0.02 eV.", "The transition across r²SCAN+rVV10's least direct gap, at a point near k = (0, 0.47, 0), is forbidden or nearly so: its Kane energy 2|p|²/m is under 0.01 eV. The first transition at that point whose mean Kane energy is 1 eV or more lies 1.93 eV higher.", "Direct absorption that is under 1 per μm, but can still matter in a thick piece, begins at the least direct gap of 5.78 eV.", "Some polarisation reaches 1 per μm at 5.99 eV, and at 6.49 eV all of them do, a spread of 0.49 eV. By axis, it is first reached at 5.99 eV along a, 6.49 eV along b and 6.40 eV along c.", "Up to 13 eV, the mean ε₂, smoothed by 0.1 eV, has peaks of 2.6 at 8.5 eV and 4.2 at 11.6 eV.", "The remaining notes are on the crystal's structure and ground state.", "Its volume ends 6% smaller than in the measured structure from which it began. The calculation leaves out thermal and zero-point expansion."]}, "run_times": {"this_property": ["HSE06 single point with band energies (42 atoms, 3×3×3 k-mesh, bands at 6 k-points): 32 s on 32 vCPUs (AMD EPYC).", "r²SCAN+rVV10 single point with independent-particle optics (42 atoms, 36 k-points, 18-point k-mesh for the optics, 215 bands, k·p interpolation between the k-points): 40 s on 16 vCPUs (AMD EPYC).", "r²SCAN+rVV10 single point with independent-particle optics (42 atoms, 36 k-points, 1 k-point for the optics, 80 empty bands): 38 s on 16 vCPUs (AMD EPYC).", "Together these used 38 vCPU-minutes."]}}